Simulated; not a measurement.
{"formula": "Ag2CdSiS4", "space_group": "Pmn2_1", "property": "vacancy", "of": {"defect": "Si vacancy", "charge": 0}, "method": {"name": "r²SCAN supercell, relaxed in a fixed cell", "program": "our DFT code", "known_error": "In 25 pure metals the vacancy's energy was 0.3 eV from the measured one on average and up to 1.1 eV off, and five vacancies other than O's in compounds with a gap were 0.2 to 1.1 eV too low; no alloy or metallic compound was checked, and of magnetic compounds only two oxides, whose O vacancies were 0.3 and 0.9 eV too high."}, "notes": ["It is in a supercell of 64 atoms that repeats every 12.3 Å.", "In the compound the chemical potential of Si is at most its element's, and wherever it is lower, the vacancy costs less by as much.", "Only the neutral defect was calculated, though in a crystal with a gap a charged one may cost less.", "The remaining notes are on the crystal's structure and ground state.", "r²SCAN puts Cu's and Ag's filled d levels too high, so such a compound's gap is typically 0.6 to 1.1 eV too narrow, and can close."], "caution": "Some of these results are doubtful; see the notes after them.", "values": {"formation_energy_with_its_atom_put_in_its_element_eV": 5.24, "element_as": "Si (space group Fd-3m)", "change_of_net_moment_muB": 0.0, "is_lower_by_another_search": true}, "structure": {"cell": {"a": 7.649, "b": 7.043, "c": 6.607}, "sites": [["Ag", "4b", 0.2397, 0.1732, 0], ["Cd", "2a", 0, 0.3631, 0.4813], ["Si", "2a", 0, 0.6766, 0.9833], ["S", "2a", 0, 0.3945, 0.8677], ["S", "2a", 0, 0.6814, 0.3056], ["S", "4b", 0.2263, 0.828, 0.8799]], "relaxed_in": "r²SCAN", "starting_structure": "a calculated one from the Materials Cloud three-dimensional crystals database, as copied in the data set Massive Atomic Diversity"}, "ground_state": {"method": "r²SCAN", "program": "our DFT code", "energy_above_hull_meV_per_atom": 0, "magnetic_order": "none"}, "notes_on_the_results": {"notes": ["With no atom moved, it would take 7.04 eV in a run without spin, and perhaps far less with spin.", "Relaxing moves the nearest atoms: 4 S by between 0.88 Å inwards and 0.12 Å outwards. That counts only the distance from the site, and the whole move is up to 1.82 Å. The distances that shorten by 0.4 Å or more, to under 3.6 Å, are 2 S–S from 3.46 to 2.09 Å, 1 Ag–Ag from 3.67 to 2.92 Å, 2 Ag–Ag from 3.67 to 3.17 Å, 1 Ag–Ag from 3.98 to 3.23 Å, 2 Ag–Cd from 4.11 to 3.40 Å, 2 Ag–Cd from 3.83 to 3.41 Å and 2 more, which may include new bonds.", "The crystal's gap in r²SCAN is 1.52 eV, and the vacancy leaves 2.0 electrons in it, about 0.4 eV above the valence band. Further filled levels lie up to about 0.2 eV above the valence band.", "A learned potential (PET-OMat) gave DFT its first guess. It also pushed the atoms around this vacancy to look for other minima, and the lowest that it reached in that way led DFT to a higher form. From the undistorted crystal, DFT reached the same energy. Six further starting structures for DFT had a new bond or two between the vacancy's anions. Those gave no clearly lower form. Also relaxed: the same site from a starting structure with bonded anions, 0.10 eV higher (its largest move is S's 0.90 Å and its shortest new contact is S–S at 2.12 Å); the same site from a pushed guess, 0.15 eV higher (its largest move is Ag's 1.28 Å and its shortest new contact is S–S at 2.11 Å); the same site from a starting structure with bonded anions, 0.31 eV higher (its largest move is S's 1.44 Å and its shortest new contact is S–S at 2.06 Å); the same site from a starting structure with bonded anions, 0.36 eV higher; the same site from a starting structure with bonded anions, 0.49 eV higher; the same site from a starting structure with bonded anions, 0.67 eV higher.", "Our separate study of its charges, by VASP in the same functional, gave the neutral vacancy 4.94 eV against its element. So a lower form may have been missed here, though that study's supercell and single k-point may account for a few tenths of an eV."]}, "run_times": {"this_property": ["The learned potential PET-OMat, relaxations of a supercell with a vacancy (63 atoms, 1 defect position): 60 s on 16 vCPUs (AMD EPYC).", "Our DFT code, r²SCAN relaxation in a fixed cell, 13 runs (4 k-points): from 24 s (64 atoms, 6 steps) to 3.3 min (63 atoms, 14 steps) on 16 vCPUs (AMD EPYC), summing to 17 min.", "Our DFT code, r²SCAN single point, 25 runs (63 atoms): from 28 s (4 k-points, spin-polarised) to 61 s (16 k-points) on 16 vCPUs (AMD EPYC), summing to 16 min.", "Our DFT code, r²SCAN single point, 3 runs: from 10 s (16 atoms, 16 k-points) to 42 s (63 atoms, 4 k-points) on 4 vCPUs (AMD EPYC), summing to 73 s.", "Together these used 9.2 vCPU-hours.", "Its runs, timed or not, include those on the perfect crystal, but not any shared ones behind its element's energy."]}}